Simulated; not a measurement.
{"material": "amorphous SiO₂/largely crystalline HfO₂ with an oxide layer of 75% Sr and 25% Sn", "family": "dipole layers between amorphous silica and largely crystalline hafnia", "design": {"dopant": "Sr", "codopant": "Sn", "share": 25}, "added_cations_1e14_per_cm2": {"Sn": 1.81, "Sr": 5.44}, "method": "Learned potentials made this structure. NEP89 quenched the two films, and PET-MAD relaxed them, and then, with every mass set to 25 u, melted the middle of the stack at 5000 K, held it at 3200 K for 4.5 ps, cooled it to 1400 K in 9 ps and then to 100 K, and relaxed it. r²SCAN at 500 eV (PAW, Γ point, dipole correction) then relaxed it for up to 12 steps, towards 0.12 eV/Å. Atoms tagged 0 stayed where the potentials put them, and those tagged 2 moved as one body. The undoped stacks' and crystalline oxides' values were calculated beforehand in the DFT code, with the same PAW files. A threshold shift is the vacuum step of a blank, which is the same stack with a layer of HfO₂, less this stack's.", "check_against_measurements": "This method missed its check: for six elements, differences between mean shifts were 0.32 V off, where 0.25 was allowed and predicting no change gives 0.44. That supports a large change's direction, and not its size. The other quantities are unchecked. No measured shift was compared for Sn. Measured with Sr alone, in other stacks: the most negative of five caps of unknown dose (Kirsch et al., Applied Physics Letters, 2008), whose shifts were 0.25 to 0.6 V in size (Sivasubramani et al., VLSI Symposium 2007).", "limits": "There is no silicon channel, gate metal or fixed charge, and the layer was put at the interface by hand. The potentials have no explicit long-range electrostatics. PET-MAD's energies favour large dipoles more than r²SCAN's do, so it probably exaggerates differences between layers. The slab's free faces can set its gap. The melt's height is fixed by an assumed volume for each oxide, which the added thickness mostly repeats.", "note": "This is one small glass. Its step scatters from glass to glass by 0.6 to 1.2 V, depending on the layer, so only the mean of many is a prediction. A state's shares are as the DFT code divides it among the atoms, and another division would give other shares.", "zero_of_the_shifts": "The blank only adds HfO₂ to HfO₂, which should shift nothing, yet its vacuum step lies 0.26 ± 0.05 V from that of the stack with no layer, for an unknown cause. So the zero of these shifts is unsure by about that much, and those from the blank were mostly more negative than the measured ones.", "threshold_shift_of_all_cells_V": {"mean": -0.89, "standard_error": 0.088, "cells": 121, "mean_from_the_stack_with_no_layer": -0.623}, "r2SCAN": {"vacuum_step_hafnia_less_silica_eV": -0.657, "slab_gap_eV": 3.308, "highest_filled_state_shares": {"O": 0.96, "Si": 0.0, "Hf": 0.04, "Sr": 0.0, "Sn": 0.0}, "lowest_empty_state_shares": {"O": 0.58, "Si": 0.03, "Hf": 0.07, "Sr": 0.06, "Sn": 0.27}, "threshold_shift_V": -0.738, "largest_force_left_eV_per_angstrom": 0.063, "dopants": {"Sn": {"effective_coordination_number": 5.44, "oxygen_bond_angstrom": 2.061, "share_of_its_oxygens_on_Si": 0.33, "share_of_its_oxygens_on_Hf": 0.56}, "Sr": {"effective_coordination_number": 4.39, "oxygen_bond_angstrom": 2.465, "share_of_its_oxygens_on_Si": 0.61, "share_of_its_oxygens_on_Hf": 0.43}}, "Si_O_Si_bridges": 42, "oxygens_on_one_Si": 12, "O_O_bonds": 0}, "structure_from_the_learned_potentials": {"cell_angstrom": [10.5, 10.5, 29.0], "elements": "O O Si O Si O O O O O Si Si O O O O O O O Si O O Si O O O O O Si O O O O Si O Si O Si O O Si O O O Si O O O Si O Si Si Si Si Si O O O O O O O O O Si Si Si Si O Si O Si O O O Hf O O O O O O O Hf Hf O O O O O Hf Hf O O O O O O Hf Hf O O Hf O Hf O O Hf Hf O Hf Hf O O Hf O Hf O O Hf O O O O O O Hf O Hf O O Hf O O O Hf O Hf Hf O O Hf Hf O Sr Sr Sr O Sn O O Sn O Sr O Sr O O Sr O O O", "tags": "111011001000011111000100110010101011101010011011010000000011000001111111212212121112222111212211112111111221122112221222212122221122111211222112111111111111111111", "positions_angstrom": [[3.94, 4.08, 15.419], [8.672, 5.906, 11.152], [1.342, 0.801, 9.31], [2.556, 7.418, 8.685], [10.229, 5.846, 10.618], [7.479, 1.563, 16.024], [2.048, 0.667, 7.858], [3.734, 3.728, 5.924], [1.21, 9.664, 9.809], [0.396, 8.59, 7.64], [4.088, 7.032, 8.335], [5.14, 9.681, 6.806], [4.251, 5.845, 7.247], [3.672, 8.545, 14.318], [4.021, 8.822, 11.551], [8.615, 3.523, 12.324], [0.213, 7.309, 10.012], [10.157, 7.26, 13.889], [7.866, 5.01, 7.535], [4.957, 4.532, 6.609], [5.914, 10.472, 8.007], [8.345, 10.362, 9.093], [1.022, 4.642, 8.498], [4.654, 8.32, 7.545], [7.502, 1.256, 13.435], [6.371, 8.992, 10.213], [7.579, 8.41, 7.836], [7.849, 2.363, 8.275], [8.618, 1.877, 12.38], [9.134, 9.117, 5.764], [0.58, 5.546, 11.993], [1.551, 3.405, 7.586], [7.12, 4.161, 9.972], [1.189, 8.236, 8.988], [9.236, 2.982, 17.908], [0.952, 6.516, 13.245], [5.901, 7.241, 12.122], [7.139, 3.821, 8.355], [2.424, 3.299, 13.36], [9.204, 5.132, 5.392], [3.115, 4.51, 14.122], [6.347, 9.361, 5.73], [3.873, 10.435, 6.132], [2.214, 4.985, 9.483], [5.257, 8.025, 10.879], [7.524, 7.031, 5.649], [5.984, 6.338, 14.541], [10.314, 1.43, 9.134], [2.306, 0.413, 6.274], [2.162, 1.617, 10.348], [7.704, 5.474, 5.987], [7.001, 9.549, 8.83], [0.225, 5.644, 5.78], [2.143, 3.384, 6.044], [7.676, 8.526, 6.21], [5.615, 3.677, 7.826], [6.231, 4.824, 5.58], [2.024, 1.841, 5.541], [4.853, 6.898, 9.76], [8.18, 1.588, 10.836], [0.423, 7.21, 5.324], [0.58, 5.734, 7.374], [1.295, 9.807, 5.609], [1.266, 4.502, 5.215], [0.193, 8.676, 6.049], [5.569, 5.966, 13.038], [7.753, 4.58, 11.417], [8.714, 1.412, 9.315], [6.495, 4.778, 12.442], [7.532, 0.411, 14.882], [8.863, 9.935, 14.846], [3.006, 8.888, 12.842], [9.283, 6.99, 21.95], [5.911, 0.385, 18.069], [7.533, 9.743, 23.724], [5.786, 8.454, 23.344], [4.05, 0.321, 20.144], [2.288, 4.47, 21.76], [7.547, 8.377, 19.734], [4.037, 2.06, 23.782], [0.92, 9.378, 15.471], [7.543, 3.066, 19.839], [4.017, 7.128, 16.34], [9.29, 3.212, 23.348], [0.535, 0.626, 22.249], [5.791, 4.462, 21.763], [0.539, 2.06, 23.777], [0.576, 8.419, 19.908], [0.474, 0.428, 20.112], [5.866, 5.685, 18.066], [9.284, 8.455, 23.342], [9.307, 9.592, 19.637], [4.03, 9.744, 23.718], [7.534, 7.303, 23.77], [10.021, 1.226, 12.724], [1.229, 2.366, 16.558], [3.943, 3.21, 19.381], [2.124, 0.404, 18.122], [7.535, 5.871, 22.244], [7.524, 1.649, 18.219], [7.572, 0.392, 20.074], [4.096, 5.646, 20.098], [5.773, 9.656, 19.595], [0.722, 3.151, 19.47], [2.358, 9.653, 19.633], [4.032, 7.305, 23.77], [4.035, 4.5, 23.716], [2.357, 4.314, 19.724], [0.437, 1.574, 18.197], [0.531, 9.746, 23.714], [4.034, 5.874, 22.244], [7.612, 6.967, 18.344], [7.58, 5.618, 20.012], [7.539, 2.058, 23.785], [4.036, 0.626, 22.256], [0.537, 4.501, 23.711], [4.095, 6.881, 18.413], [5.789, 9.713, 21.765], [2.286, 6.993, 21.946], [5.79, 3.209, 23.35], [2.288, 1.741, 21.962], [9.27, 0.387, 18.061], [5.785, 6.987, 21.954], [4.107, 8.366, 19.728], [2.283, 9.716, 21.76], [9.287, 4.466, 21.76], [2.288, 3.212, 23.346], [5.788, 1.737, 21.968], [5.835, 8.037, 15.702], [0.601, 6.917, 16.404], [9.286, 1.741, 21.964], [7.537, 0.624, 22.257], [0.496, 5.621, 20.132], [2.259, 5.598, 18.169], [9.434, 8.237, 17.949], [2.284, 8.457, 23.339], [5.839, 8.175, 17.785], [5.811, 4.187, 19.53], [0.534, 5.876, 22.238], [7.54, 4.499, 23.718], [9.279, 9.716, 21.763], [9.248, 4.217, 19.593], [0.573, 6.963, 18.559], [0.536, 7.305, 23.766], [10.439, 9.447, 12.05], [6.296, 4.122, 15.755], [3.982, 1.786, 17.464], [2.147, 10.205, 12.833], [2.306, 8.036, 15.896], [6.074, 3.075, 17.82], [7.779, 7.41, 16.162], [9.643, 8.309, 15.742], [9.348, 5.669, 18.113], [1.316, 1.318, 14.296], [6.277, 9.838, 15.022], [0.268, 4.479, 16.292], [1.843, 5.663, 14.368], [1.89, 7.677, 12.593], [3.151, 3.55, 11.008], [4.059, 5.346, 12.995], [2.302, 8.178, 17.998], [10.213, 4.623, 9.533]]}, "structure_after_r2SCAN": {"cell_angstrom": [10.5, 10.5, 29.0], "elements": "O O Si O Si O O O O O Si Si O O O O O O O Si O O Si O O O O O Si O O O O Si O Si O Si O O Si O O O Si O O O Si O Si Si Si Si Si O O O O O O O O O Si Si Si Si O Si O Si O O O Hf O O O O O O O Hf Hf O O O O O Hf Hf O O O O O O Hf Hf O O Hf O Hf O O Hf Hf O Hf Hf O O Hf O Hf O O Hf O O O O O O Hf O Hf O O Hf O O O Hf O Hf Hf O O Hf Hf O Sr Sr Sr O Sn O O Sn O Sr O Sr O O Sr O O O", "tags": "111011001000011111000100110010101011101010011011010000000011000001111111212212121112222111212211112111111221122112221222212122221122111211222112111111111111111111", "positions_angstrom": [[4.368, 4.121, 15.206], [8.686, 5.996, 11.054], [1.366, 0.796, 9.322], [2.556, 7.418, 8.685], [10.26, 5.859, 10.59], [8.075, 1.757, 15.84], [2.048, 0.667, 7.858], [3.734, 3.728, 5.924], [1.206, 9.67, 9.793], [0.396, 8.59, 7.64], [4.088, 7.032, 8.335], [5.14, 9.681, 6.806], [4.251, 5.845, 7.247], [3.798, 8.8, 14.032], [4.054, 8.93, 11.338], [8.734, 3.628, 12.205], [0.227, 7.318, 9.993], [10.536, 7.388, 13.844], [7.866, 5.01, 7.535], [4.957, 4.532, 6.609], [5.914, 10.472, 8.007], [8.353, 10.368, 9.073], [1.022, 4.642, 8.498], [4.654, 8.32, 7.545], [7.719, 1.387, 13.335], [6.413, 9.024, 10.203], [7.579, 8.41, 7.836], [7.849, 2.363, 8.275], [8.784, 1.99, 12.24], [9.134, 9.117, 5.764], [0.562, 5.548, 11.968], [1.551, 3.405, 7.586], [7.092, 4.194, 9.958], [1.189, 8.236, 8.988], [9.836, 3.32, 17.718], [1.199, 6.48, 13.135], [6.033, 7.406, 12.077], [7.139, 3.821, 8.355], [3.037, 3.284, 13.03], [9.204, 5.132, 5.392], [3.469, 4.52, 13.932], [6.347, 9.361, 5.73], [3.873, 10.435, 6.132], [2.223, 4.99, 9.471], [5.289, 8.058, 10.819], [7.524, 7.031, 5.649], [6.433, 6.501, 14.469], [10.342, 1.434, 9.119], [2.306, 0.413, 6.274], [2.223, 1.632, 10.316], [7.704, 5.474, 5.987], [7.001, 9.549, 8.83], [0.225, 5.644, 5.78], [2.143, 3.384, 6.044], [7.676, 8.526, 6.21], [5.615, 3.677, 7.826], [6.231, 4.824, 5.58], [2.024, 1.841, 5.541], [4.901, 6.888, 9.737], [8.19, 1.656, 10.769], [0.423, 7.21, 5.324], [0.58, 5.734, 7.374], [1.295, 9.807, 5.609], [1.266, 4.502, 5.215], [0.193, 8.676, 6.049], [5.8, 6.155, 13.04], [7.807, 4.661, 11.348], [8.744, 1.411, 9.275], [6.622, 4.886, 12.435], [7.966, 0.565, 14.755], [9.248, 10.036, 14.571], [3.012, 8.896, 12.599], [9.949, 7.373, 21.741], [6.517, 0.777, 17.896], [8.2, 10.126, 23.514], [6.452, 8.837, 23.135], [4.695, 0.709, 19.937], [2.954, 4.854, 21.551], [8.218, 8.745, 19.584], [4.703, 2.443, 23.573], [1.338, 9.78, 15.464], [8.163, 3.434, 19.641], [4.598, 7.622, 16.18], [9.956, 3.595, 23.139], [1.201, 1.01, 22.04], [6.457, 4.845, 21.554], [1.205, 2.444, 23.568], [1.202, 8.784, 19.734], [1.135, 0.813, 19.877], [6.475, 6.098, 17.894], [9.95, 8.838, 23.133], [9.953, 9.958, 19.441], [4.697, 10.128, 23.509], [8.201, 7.686, 23.561], [10.203, 1.36, 12.49], [1.651, 2.602, 16.165], [4.605, 3.596, 19.125], [2.788, 0.802, 17.878], [8.201, 6.254, 22.035], [8.152, 1.999, 18.038], [8.227, 0.771, 19.862], [4.753, 6.015, 19.906], [6.413, 10.027, 19.405], [1.42, 3.55, 19.078], [2.995, 10.078, 19.433], [4.698, 7.688, 23.561], [4.701, 4.883, 23.506], [3.023, 4.691, 19.519], [1.056, 1.894, 17.895], [1.197, 10.129, 23.505], [4.7, 6.257, 22.035], [8.25, 7.303, 18.227], [8.234, 5.965, 19.82], [8.205, 2.441, 23.576], [4.702, 1.01, 22.047], [1.203, 4.884, 23.502], [4.72, 7.274, 18.258], [6.455, 10.096, 21.556], [2.952, 7.376, 21.737], [6.456, 3.592, 23.141], [2.954, 2.124, 21.752], [9.89, 0.717, 17.838], [6.451, 7.37, 21.744], [4.729, 8.753, 19.558], [2.949, 10.1, 21.551], [9.954, 4.849, 21.551], [2.954, 3.595, 23.137], [6.454, 2.12, 21.759], [6.488, 8.22, 15.647], [1.272, 7.244, 16.217], [9.952, 2.124, 21.755], [8.203, 1.007, 22.048], [1.168, 5.969, 19.939], [2.935, 6.025, 18.007], [10.054, 8.572, 17.763], [2.95, 8.84, 23.13], [6.508, 8.552, 17.676], [6.45, 4.557, 19.294], [1.2, 6.259, 22.029], [8.206, 4.882, 23.509], [9.945, 10.099, 21.554], [9.892, 4.555, 19.402], [1.224, 7.324, 18.399], [1.202, 7.688, 23.557], [10.307, 9.45, 12.026], [6.839, 4.123, 15.295], [4.615, 2.173, 17.195], [1.982, 10.079, 12.584], [2.83, 8.506, 15.782], [6.758, 3.479, 17.544], [8.402, 7.596, 16.037], [10.201, 8.561, 15.618], [10.008, 6.023, 17.967], [1.624, 1.486, 13.931], [6.691, 10.045, 14.977], [0.79, 4.774, 16.202], [2.03, 5.461, 14.155], [2.186, 7.496, 12.369], [3.504, 3.481, 10.669], [4.282, 5.635, 13.01], [2.908, 8.602, 17.843], [10.215, 4.62, 9.52]]}, "run_times": ["melt and quench of 2 cells with the learned potential PET-MAD, 64 runs (162 atoms): 2,131 to 4,715 s each on 4 vCPUs (AMD EPYC, Intel Xeon).", "r²SCAN relaxation, 127 runs (162 atoms): 116 to 2,075 s each on 16 vCPUs (AMD EPYC, Intel Xeon).", "HSE06 single point, 3 runs (162 atoms): 518 to 958 s each on 16 vCPUs (AMD EPYC)."]}